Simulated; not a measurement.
{"formula": "Tl2NbO3F", "space_group": "I4mm", "property": "refractive index and optical absorption", "method": {"name": "r²SCAN+rVV10 by independent particles, moved to HSE06's gap, without excitons, local fields, phonons or spin–orbit coupling", "program": "dft", "known_error": "In our tests on 54 crystals with direct gaps over 1.2 eV, it missed the refractive index measured below the gap by 3% on average, while Abbe numbers were about a quarter too high, and absorption near the edge was often only half the measured."}, "notes": ["If p, d or f levels of Tl form a band edge, spin–orbit coupling mixes them, which can brighten a weak or forbidden transition, though not one that parity forbids, and can shrink the spread between polarisations.", "The onsets share the error of HSE06's gap. In our tests on 25 oxides of early transition metals to which it gave 2 to 4 eV, HSE06 missed the measured gap, mostly an edge of absorption, by 0.4 eV on average, and was usually too wide.", "In our tests on five halides of Tl or Pb, HSE06's gap with the coupling was 0.4 to 1.0 eV narrower than the measured one.", "The remaining notes are on the crystal's structure and ground state.", "The gap in r²SCAN+rVV10 is typically 20 to 30% too narrow, by our tests."], "structure": {"cell": {"a": 3.941, "c": 14.914}, "sites": [["Tl", "2a", 0, 0, 0], ["Tl", "2a", 0, 0, 0.3163], ["Nb", "2a", 0, 0, 0.6557], ["O", "2a", 0, 0, 0.7775], ["O", "4b", 0, 0.5, 0.1378], ["F", "2a", 0, 0, 0.5071]], "relaxed_in": "r²SCAN+rVV10", "starting_structure": "a calculated one, made by putting other elements into a structure from the Materials Project or the Crystallography Open Database and relaxing it with the learned potential PET-OMat"}, "values": {"refractive_index_at_long_wavelengths": 2.28, "electronic_permittivity": 5.19, "refractive_index_at_589_nm": 2.38, "refractive_index_at_589_nm_by_polarisation": {"across c": 2.4, "along c": 2.32}, "birefringence_at_long_wavelengths": 0.057, "birefringence_at_589_nm": 0.08, "abbe_number": 17, "onset_of_direct_absorption_at_1_per_μm_eV": 3.75, "onset_above_band_gap_eV": 0.95, "onset_of_direct_absorption_at_10_per_μm_eV": 4.02, "direct_absorption_at_589_nm_per_μm": 0, "efficiency_of_an_ideal_solar_cell_0.5_μm_thick_by_direct_absorption_percent": 0.4}, "ground_state": {"method": "r²SCAN+rVV10", "program": "dft", "energy_above_hull_meV_per_atom": 0, "magnetic_order": "none"}, "notes_on_the_results": {"notes": ["Every transition is moved up by 0.67 eV, which makes the least direct gap 3.47 eV, as in HSE06. The band gap in HSE06 is 2.80 eV, and without phonons nothing is absorbed between the two.", "The transition across r²SCAN+rVV10's least direct gap, at Γ, is forbidden or nearly so: its Kane energy 2|p|²/m is under 0.01 eV. The first transition at that point whose mean Kane energy is 1 eV or more lies 0.35 eV higher.", "Some polarisation reaches 1 per μm at 3.73 eV, and at 4.05 eV all of them do, a spread of 0.32 eV. By axis, it is first reached at 3.73 eV across c and 4.05 eV along c.", "Up to 10 eV, the mean ε₂, smoothed by 0.1 eV, has peaks of 11 at 5.8 eV and 5.0 at 8.9 eV.", "Sunlight (AM1.5G) offers 3.1 mA/cm² above the band gap of 2.80 eV, of which a film 500 nm thick on a mirror, with no reflection at its front, absorbs 0.2 by direct transitions. With only the radiative loss of a perfect absorber with that gap, a film's efficiency would be 0.4%. With so indirect a gap a real film also absorbs with a phonon's help, as silicon does, and could be far more efficient."]}, "run_times": {"this_property": ["HSE06 single point with band energies (7 atoms, 72 k-points, bands at 3 k-points): 12 s on 16 vCPUs (Intel Xeon).", "r²SCAN+rVV10 single point with independent-particle optics (7 atoms, 147 k-points, 62 bands, k·p interpolation between the k-points): 16 s on 4 vCPUs (AMD EPYC).", "r²SCAN+rVV10 single point with independent-particle optics (7 atoms, 147 k-points, 1 k-point for the optics, 18 empty bands): 13 s on 4 vCPUs (AMD EPYC).", "Together these used 5.1 vCPU-minutes."]}}